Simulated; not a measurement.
{"formula": "PrAgSn", "space_group": "P6_3mc", "property": "vacancy", "of": {"defect": "Sn vacancy", "ends_as": "Ag on Sn's site, 3.3 Å from a vacancy of Ag", "charge": 0}, "method": {"name": "r²SCAN supercell, relaxed in a fixed cell", "program": "our DFT code", "known_error": "In 25 pure metals the vacancy's energy was 0.3 eV from the measured one on average and up to 1.1 eV off; no alloy or metallic compound was checked, and of magnetic compounds only two oxides, whose O vacancies were 0.3 and 0.9 eV too high."}, "notes": ["It is in a supercell of 48 atoms that repeats every 9.6 Å.", "The 4f electrons of Pr are held in the core, so their moments are left out, and their number can't change beside a vacancy.", "In the compound the chemical potential of Sn is at most its element's, and wherever it is lower, the vacancy costs less by as much.", "The values leave out spin–orbit coupling.", "The remaining notes are on the crystal's structure and ground state.", "Pr is calculated as trivalent, with its 4f electrons held in the core, so their moment and levels are left out. Its PAW file is pslibrary's, regenerated with an added f projector that was set by agreement with VASP.", "The ground state's values with spin–orbit coupling are our DFT code's without it, plus the changes that VASP finds in r²SCAN, since our DFT code can't add it with our PAW files that hold 4f electrons in the core."], "caution": "The crystal's structure or ground state is in some doubt; see the notes after the results.", "values": {"formation_energy_with_its_atom_put_in_its_element_eV": 2.7, "the_same_with_no_atom_moved_eV": 3.31, "element_as": "grey Sn (space group Fd-3m)", "change_of_net_moment_without_4f_moments_muB": 0.0}, "structure": {"cell": {"a": 4.798, "c": 7.776}, "sites": [["Pr", "2a", 0, 0, 0], ["Ag", "2b", "1/3", "2/3", 0.199], ["Sn", "2b", "1/3", "2/3", 0.7795]], "relaxed_in": "r²SCAN", "starting_structure": "a calculated one from the Materials Project"}, "ground_state": {"method": "r²SCAN", "program": "our DFT code", "energy_above_hull_meV_per_atom": 0, "magnetic_order_without_4f_moments": "none"}, "notes_on_the_results": {"notes": ["Relaxing moves the nearest atoms: 4 Ag by 0.01 to 2.94 Å inwards; 3 Pr by 0.14 Å inwards. That counts only the distance from the site, and the whole move is up to 3.58 Å. One Ag atom moves into the empty site and leaves its own, so the defect is an antisite, 3.3 Å from a vacancy of Ag. The distances that shorten by 0.4 Å or more, to under 3.6 Å, are 3 Ag–Ag from 4.77 to 2.79 Å and 3 Ag–Pr from 6.10 to 3.35 Å.", "A learned potential (PET-OMat) gave DFT its first guess, and found no other low minimum by pushing the atoms around this vacancy. The potential also relaxed nearby atoms of other elements into the empty site. Only its lowest result was a further starting structure for DFT, with one Ag moved in from 3.3 Å away, though the nearest Ag lies at 2.8 Å. That led to the lowest form. A form with the site still empty could persist behind a barrier, which wasn't calculated. Such a search can miss a still lower form. Also relaxed: the same site from its first guess, 0.51 eV higher (its largest move is Ag's 0.36 Å).", "The remaining notes are on the crystal's structure and ground state.", "Learned potentials relaxed some other structures of this formula and put them higher, and DFT didn't calculate them, so one may still be lower."]}, "run_times": {"this_property": ["The learned potential PET-OMat, relaxations of a supercell with a vacancy (47 atoms, 1 defect position): 29 s on 16 vCPUs (Intel Xeon).", "Our DFT code, r²SCAN relaxation in a fixed cell, 2 runs (47 atoms, 18 k-points): 52 s (5 steps) and 79 s (7 steps) on 16 vCPUs (AMD EPYC).", "Our DFT code, r²SCAN single point, 6 runs (47 atoms): from 24 s (18 k-points) to 2.9 min (18 k-points, spin-polarised) on 16 vCPUs (AMD EPYC), summing to 13 min.", "Our DFT code, r²SCAN single point, 2 runs (6 atoms): 10 s (144 k-points) and 24 s (1,152 k-points) on 4 vCPUs (AMD EPYC).", "Our DFT code, r²SCAN relaxation in a fixed cell, 2 runs (18 k-points, 4 steps): 75 s (48 atoms) and 79 s (47 atoms) on 16 vCPUs (Intel Xeon).", "Our DFT code, r²SCAN single point, 3 runs (47 atoms): from 92 s (144 k-points) to 2.9 min (18 k-points, spin-polarised) on 16 vCPUs (Intel Xeon), summing to 6.2 min.", "Together these used 6.5 vCPU-hours.", "Its runs, timed or not, include those on the perfect crystal, but not any shared ones behind its element's energy.", "Besides those, the learned potential PET-OMat, relaxations with an atom of another element moved into the empty site: 5 min on 16 vCPUs (AMD EPYC), for 64 vacancies at once."]}}